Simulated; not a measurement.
{"formula": "Sr3LaIn2", "space_group": "Pmc2_1", "property": "electric field gradients and quadrupole couplings", "method": {"name": "r²SCAN", "program": "dft", "known_error": "In our tests on 74 crystals, none a known magnet or with a U, 83 quadrupole couplings lay typically 10% from the measured ones, but small ones can be far off, and in four salts with nearly degenerate d orbitals Fe's Mössbauer splittings were mostly 1.6 to 3 times too large."}, "notes": ["The gradients are for atoms at rest. Vzz is the tensor's principal value of largest size. A coupling is the size of eQVzz/h, for the isotope's tabulated quadrupole moment Q (Stone, IAEA, INDC(NDS)-0833, 2021). A site's number counts its element's sites in the structure's order.", "Spin–orbit coupling is left out, which can move the gradients at and beside In. In our tests it moved some heavy elements' by next to nothing, and Bi's in Bi₂Se₃ by over half.", "The gradients are those of the magnetic state, whose order, uneven filling of the orbitals or slight distortion can give a site a gradient or an asymmetry that the structure's symmetry forbids. Where it makes a site's atoms differ, the largest is given. An NQR line leaves out the hyperfine field of that order, which would split it."], "caution": "Some of these results are doubtful; see the notes after them.", "values": {"sites": {"Sr1": {"Vzz_1e21_V_per_m2": 1.93, "asymmetry": 0.24, "isotope": "87Sr", "quadrupole_coupling_size_MHz": 14.2, "highest_NQR_line_MHz": 2.36}, "Sr2": {"Vzz_1e21_V_per_m2": 2.27, "asymmetry": 0.41, "isotope": "87Sr", "quadrupole_coupling_size_MHz": 16.7, "highest_NQR_line_MHz": 2.75}, "Sr3": {"Vzz_1e21_V_per_m2": -2.0, "asymmetry": 0.74, "isotope": "87Sr", "quadrupole_coupling_size_MHz": 14.7, "highest_NQR_line_MHz": 2.34}, "La": {"Vzz_1e21_V_per_m2": 4.16, "asymmetry": 0.04, "isotope": "139La", "quadrupole_coupling_size_MHz": 20.7, "highest_NQR_line_MHz": 4.44}, "In1": {"Vzz_1e21_V_per_m2": 6.1, "asymmetry": 0.49, "Vzz_axis": "at 70° to its shortest bond (to Sr)", "isotope": "115In", "quadrupole_coupling_size_MHz": 114, "highest_NQR_line_MHz": 18.6}, "In2": {"Vzz_1e21_V_per_m2": 7.8, "asymmetry": 0.42, "Vzz_axis": "at 87° to its shortest bond (to La)", "isotope": "115In", "quadrupole_coupling_size_MHz": 146, "highest_NQR_line_MHz": 23.9}}}, "structure": {"cell": {"a": 5.582, "b": 10.442, "c": 7.682}, "sites": [["Sr", "2a", 0, 0.0586, 0], ["Sr", "2a", 0, 0.321, 0.3558], ["Sr", "2b", 0.5, 0.1772, 0.6978], ["La", "2b", 0.5, 0.4434, 0.0509], ["In", "2a", 0, 0.363, 0.8053], ["In", "2b", 0.5, 0.1519, 0.2458]], "relaxed_in": "r²SCAN", "starting_structure": "a calculated one from the Alexandria database"}, "ground_state": {"method": "r²SCAN", "program": "dft", "energy_above_hull_meV_per_atom": 45, "magnetic_order": "ferromagnetic", "kind_of_order_is_decided_in_this_method": false}, "notes_on_the_results": {"notes": ["By Löwdin's projections, In1's p orbital along the axis of Vzz holds 0.80 electrons, and the two across it 0.88 each on average; In2's p orbital along the axis of Vzz holds 0.80 electrons, and the two across it 0.88 each on average. These counts move charge from anions to cations, so they compare only between sites with like neighbours, and to about 0.03 electron. In our tests an imbalance of under 0.2 electron followed the gradient poorly.", "At Sr1, Sr2, Sr3 and La, a coarser mesh of k-points may change the gradient by up to a quarter, or by 0.04 × 10²¹ V/m² where it is small.", "The remaining notes are on the crystal's structure and ground state.", "The magnetic order is undecided, since no order with opposed spins was tried. DFT often gives a metal weak moments that the real one lacks, so this one's may not be real."]}, "run_times": {"this_property": ["r²SCAN single point with electric field gradients, 2 runs (12 atoms, spin-polarised): 1.8 min (210 k-points) and 2.1 min (420 k-points) on 16 vCPUs (AMD EPYC).", "r²SCAN single point (12 atoms, 210 k-points, spin-polarised): 2.4 min on 16 vCPUs (AMD EPYC).", "Together these used 1.7 vCPU-hours."]}}